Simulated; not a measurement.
{"formula": "NbB2", "space_group": "P6/mmm", "property": "relaxed structure and ground state", "method": {"name": "r²SCAN", "program": "dft", "in_general": "The crystal is relaxed with density functional theory in a plane-wave PAW code, using r²SCAN, a meta-GGA functional, with spin. DFT starts from a learned potential's guess (PET-MAD or PET-OMat) where that lies near the starting structure, and from the starting structure too where the guess goes far. A few collinear magnetic orders are tried wherever a moment survives, and the relaxation keeps the starting symmetry unless such an order lowers it. All this is at 0 K, for perfectly ordered crystals, without zero-point energy, spin–orbit coupling, a Hubbard U or long-range dispersion forces."}, "structure": {"cell": {"a": 3.103, "c": 3.322}, "sites": [["Nb", "1a", 0, 0, 0], ["B", "2d", "1/3", "2/3", 0.5]], "relaxed_in": "r²SCAN", "starting_structure": "a calculated one from the Materials Project", "before_relaxation": {"space_group": "P6/mmm", "cell": {"a": 3.111, "c": 3.345}, "sites": [["Nb", "1a", 0, 0, 0], ["B", "2d", "1/3", "2/3", 0.5]]}}, "values": {"volume_Å3_per_atom": 9.23, "density_g_per_cm3": 6.87, "formation_energy_eV_per_atom": -0.754, "cohesive_energy_eV_per_atom": 7.03, "band_gap_eV": 0.0, "magnetic_order": "none"}, "notes_on_the_results": {"notes": ["Relaxed NbB₂: space group P6/mmm, 3 atoms in the primitive cell, 9.23 Å³ per atom, 6.87 g/cm³", "Neighbours: Nb has 12 B at 2.44 Å and 8 Nb (6 at 3.10 and 2 at 3.32 Å). B has 3 B at 1.79 Å and 6 Nb at 2.44 Å.", "Formation energy: −0.754 eV per atom, from bcc Nb (space group Im-3m) and α-rhombohedral B (space group R-3m).", "Cohesive energy: 7.03 eV per atom, from free atoms. The elements' own are Nb 6.43, B 6.19. The calculated values leave out spin–orbit coupling.", "Magnetism: no moments. No lower state came from starting with parallel spins.", "Band gap (r²SCAN): none, so it is a metal. The density of states at the Fermi level, averaged over about 0.1 eV, is 0.33 per eV per atom."]}, "run_times": {"this_calculation": ["r²SCAN single point, 4 runs (3 atoms): from 2 s (11×11×11 k-mesh, light settings) to 4 s (11×11×11 k-mesh, spin-polarised, light settings) on 4 vCPUs (AMD EPYC), summing to 12 s.", "r²SCAN relaxation, 2 runs (3 atoms, 6 steps): 4 s (1,584 k-points) and 8 s (8,820 k-points) on 4 vCPUs (AMD EPYC).", "r²SCAN single point with band energies (3 atoms, 2,028 k-points, bands at 540 k-points): 6 s on 4 vCPUs (AMD EPYC).", "Together these used 2.0 vCPU-minutes."]}}